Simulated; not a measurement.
{"title": "Infrared bands of the groups that end fluorinated bixbyite Y₂O₃(111), with 3.1 bridging F per nm²", "sort": "a face's ending", "surface": "fluorinated bixbyite Y₂O₃(111), with 3.1 bridging F per nm²", "series": [{"series": "faces that are ended with F", "what_changes": "the surface", "here": "fluorinated bixbyite Y₂O₃(111), with 3.1 bridging F per nm²"}], "method": {"structures": "The slab was cut from the bulk crystal, with 3 trilayers, of which the lowest is held. Some of the top layer's O were each exchanged for two F, at places that were sought with the learned potential PET-MAD and ranked in r²SCAN+rVV10. Its back has the same ending, which is held too. r²SCAN+rVV10 in our DFT code relaxed the slab. The periodic cell is 14.97 by 14.97 Å at 120°, with about 10 Å of vacuum along z. For this record each method relaxed all but the 43 held atoms again, in that same cell, by our quasi-Newton optimiser on VASP's forces, to 0.015 eV/Å unless a doubt says otherwise.", "dft": "Plane-wave PAW DFT in VASP 6.6.1, with a cutoff of 520 eV, the Γ point alone, Gaussian smearing of 0.01 eV, a dipole correction, and no spin unless a note says so. A value is r²SCAN+rVV10's unless it names another method.", "vibrations": "Each method's force constants are from central differences of its forces, at ±0.03 Å, or ±0.015 Å for an H on C, N, O, F or another H. Only the atoms whose positions are listed move: the top's ending groups, and usually the atoms that hold them. The others are held in place, and atoms that a translation of the slab relates share their constants.", "bands": "A band gathers nearby modes with one assignment, and gives their summed intensity and their mean wavenumber, weighted by the intensities of r²SCAN+rVV10's modes. Another method's modes, and those with every moving H replaced by D, are matched by overlap, and left out where that is poor. Modes under 300 cm⁻¹ aren't given, nor the slab's own, nor most that are dark because like groups move out of phase. A band's coupling is the kinetic energy that the held neighbours would have as free masses, as a share of its own. It's stated from 4%, where the band is less sure, and the band is left out from 8%, or from 30% for a ligand's own motion. Some that are given still lie among the slab's own phonons, and would mix with them.", "assignments": "Symmetric and antisymmetric compare a bridge's bonds to like atoms, and otherwise the like bonds of the atom that is named first.", "intensities": "An intensity is the usual double-harmonic one, per mole of cells, for only the named directions of the field. The normal one is from the slope of the whole cell's dipole, so it includes the slab's screening, and is that for a field in the vacuum. No in-plane one is given for a structure with spin, a gap under 0.5 eV or Born charges that failed our checks, where a band that looks weak may be strong for a field along the surface."}, "known_errors": ["Against 27 measured bands of groups on oxides and nitrides, mostly as powders or films, r²SCAN+rVV10's wavenumbers (with anharmonicity for stretches of H, and otherwise harmonic) are a median 1.5% off, or 27 cm⁻¹, with 11 too high. 25 are within 6%, and the worst is 9% off. Of 24 differences of 20 cm⁻¹ or more between like bands, 19 have the right sign, and their median error is 60%. 2 more measured bands couldn't be matched with a calculated one. 1 hadn't finished, and couldn't turn the verdict. That missed our marks, which were a median of 2.5%, nine in ten within 6%, four signs in five, and differences to 50%.", "Intensities weren't checked on surfaces. In 21 measured bands of 8 small gases, r²SCAN+rVV10's are a median 18% off, and lie between 0.7 and 1.6 times the measured ones, which are themselves unsure by 10 to 20%.", "On 10 structures, letting one more shell of atoms move moved the bands above 1200 cm⁻¹ by a median of under 0.1% (at most 0.9%), and moved or split the lower ones by a median 0.7% (at most 7.4%). The former's intensities of over 10 km/mol changed by a median of under 1% (at most 87%).", "On 10 structures, a cutoff of 800 eV with finer grids (or on a metal a finer k-mesh and semicore shells) moved the bands above 1200 cm⁻¹ by a median 0.4% (at most 0.9%), and moved or split the lower ones by a median 0.2% (at most 2.1%). The former's intensities of over 10 km/mol changed by a median 3% (at most 25%).", "Wavenumbers are unscaled, and are for this one structure at rest, with its periodic images moving in phase. Overtones, Fermi resonances, line widths, temperature, other conformers and sites, and coupling to groups that are held are all left out."], "on_this_surface": {"moving_atoms": "Y₁₁F₆", "modes_given": "0 of 51", "strongest_left_out_for_their_coupling": ["Y–F stretch of F on three Y", "symmetric Y–F stretch of F on three Y"], "positions_Å": "Y98 2.18 9.62 11.87; Y99 5.62 9.85 11.96; Y100 11.10 12.90 11.96; Y101 5.72 16.12 11.96; Y102 7.48 12.96 12.01; Y103 0.12 12.92 12.16; Y104 11.20 6.60 12.16; Y105 11.13 19.36 12.16; Y109 3.83 13.11 12.31; Y110 9.18 9.71 12.31; Y111 9.44 16.05 12.31; F121 7.43 14.99 13.16; F122 9.27 11.99 13.16; F123 5.75 11.90 13.16; F124 2.02 12.07 13.35; F125 10.99 8.67 13.35; F126 9.44 18.14 13.34"}, "notes": ["No band is left to give on this surface, since every mode is too low, dark, the slab's own, or too strongly coupled to the held atoms."], "run_times": ["r²SCAN+rVV10 relaxation in VASP, after a rough warm-up in PBEsol (126 atoms): 3,952 s on 32 vCPUs (Intel Xeon).", "r²SCAN+rVV10 force constants and dipole derivatives by finite differences in VASP, after a rough warm-up in PBEsol, 9 runs (126 atoms): 3,470 to 10,955 s each on 32 vCPUs (AMD EPYC).", "rev-vdW-DF2 relaxation in VASP, after a rough warm-up in PBEsol (126 atoms): 33,122 s on 32 vCPUs (Intel Xeon).", "rev-vdW-DF2 force constants and dipole derivatives by finite differences in VASP, after a rough warm-up in PBEsol, 5 runs (126 atoms): 1,159 to 20,670 s each on 32 vCPUs (AMD EPYC, Intel Xeon).", "PBEsol relaxation in VASP, after a rough warm-up in PBEsol (126 atoms): 2,175 s on 32 vCPUs (AMD EPYC).", "PBEsol force constants and dipole derivatives by finite differences in VASP, after a rough warm-up in PBEsol, 3 runs (126 atoms): 771 to 8,369 s each on 32 vCPUs (AMD EPYC, Intel Xeon).", "PBEsol Born charges by perturbation theory in VASP, after a rough warm-up in PBEsol (126 atoms): 7,130 s on 32 vCPUs (Intel Xeon)."]}